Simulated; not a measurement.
{"formula": "PmGdO2I2", "space_group": "P4mm", "property": "refractive index and optical absorption", "method": {"name": "r²SCAN+rVV10 by independent particles, moved to HSE06's gap, without excitons, local fields, phonons or spin–orbit coupling", "program": "our DFT code", "known_error": "We have no test on magnets or with 4f electrons held in the core, and in our tests on 54 other crystals with direct gaps over 1.2 eV, it missed the refractive index measured below the gap by 3% on average."}, "notes": ["Spin–orbit coupling, which is left out, narrows the band gap by an estimated 0.41 eV, and may move the onsets by as much.", "The remaining notes are on the crystal's structure and ground state.", "Pm is calculated as trivalent, with its 4f electrons held in the core, so their moment and levels are left out. Its PAW file is pslibrary's, regenerated with an added f projector that was set by agreement with VASP.", "The gap in r²SCAN+rVV10 is usually too narrow, but the 4f levels that are left out, above all Pr's and Tb's, can really lie inside a wide gap, and make the real one narrower still.", "With spin–orbit coupling a gap in r²SCAN+rVV10 is usually too narrow, so it needn't be nearer the real one than the gap without.", "The ground state's values with spin–orbit coupling are our DFT code's without it, plus the changes that VASP finds in r²SCAN, since our DFT code can't add it with our PAW files that hold 4f electrons in the core.", "r²SCAN+rVV10 can choose the wrong magnetic order, or give one to a crystal that really has none."], "caution": "The crystal's structure or ground state is in some doubt; see the notes after the results.", "structure": {"cell": {"a": 3.999, "c": 9.203}, "sites": [["Pm", "1a", 0, 0, 0], ["Gd", "1b", 0.5, 0.5, 0.2469], ["O", "2c", 0.5, 0, 0.127], ["I", "1a", 0, 0, 0.4505], ["I", "1b", 0.5, 0.5, 0.7956]], "relaxed_in": "r²SCAN+rVV10", "starting_structure": "a calculated one from the Open Quantum Materials Database"}, "values": {"refractive_index_at_long_wavelengths": 2.12, "electronic_permittivity": 4.48, "refractive_index_at_589_nm": 2.17, "refractive_index_at_589_nm_by_polarisation": {"across c": 2.21, "along c": 2.1}, "birefringence_at_long_wavelengths": 0.105, "birefringence_at_589_nm": 0.116, "abbe_number": 28, "onset_of_direct_absorption_at_1_per_μm_eV": 4.64, "onset_above_band_gap_eV": 0.09, "onset_of_direct_absorption_at_10_per_μm_eV": 5.3, "direct_absorption_at_589_nm_per_μm": 0, "efficiency_of_an_ideal_solar_cell_0.5_μm_thick_by_direct_absorption_percent": 0.0}, "ground_state": {"method": "r²SCAN+rVV10", "program": "our DFT code", "energy_above_hull_meV_per_atom": 2, "magnetic_order_without_the_4f_moments_of_Pm": "antiferromagnetic"}, "notes_on_the_results": {"notes": ["Every transition is moved up by 0.88 eV, which makes the least direct gap 4.59 eV, as in HSE06. The band gap in HSE06 is 4.54 eV, and without phonons nothing is absorbed between the two.", "The transition across r²SCAN+rVV10's least direct gap is weak: its Kane energy 2|p|²/m is 0.02 eV, as a mean over polarisations (0.03 across c and 0.00 along c). That is summed over the 2 transitions within about 0.03 eV of the lowest. The first transition at that point whose mean Kane energy is 1 eV or more lies 0.88 eV higher.", "Some polarisation reaches 1 per μm at 4.63 eV, and at 4.75 eV all of them do, a spread of 0.12 eV. By axis, it is first reached at 4.63 eV across c and 4.75 eV along c.", "Up to 12 eV, the mean ε₂, smoothed by 0.1 eV, has peaks of 8.5 at 7.5 eV and 8.2 at 8.2 eV.", "In a magnet one shift for all transitions is crude, and those within an ion's own shell, which colour many such crystals, are missing. Local fields would lower the index and the absorption most for light polarised perpendicular to its layers. In our tests on four layered semiconductors, that index less the one within the layers was 0.2 to 0.6 too high, so a large birefringence may be half the real one, and a small one many times too small or of the wrong sign. If p, d or f levels of I form a band edge, spin–orbit coupling mixes them, which can brighten a weak or forbidden transition, though not one that parity forbids, and can shrink the spread between polarisations. The 4f electrons of Pm are held in the core, so every transition from or to them is missing, and the real crystal can absorb light below these onsets. r²SCAN+rVV10 misplaces the f levels of Gd, so the transitions from or to them are unreliable.", "The onsets share the error of HSE06's gap. In our tests on crystals other than halides to which it gave 4 to 6 eV, HSE06 missed 14 measured band gaps by 0.4 eV on average, nearly always too narrow, and 28 edges of absorption by as much, either way.", "The remaining notes are on the crystal's structure and ground state.", "The ground state's band edges weren't searched for again with spin–orbit coupling, so its gap with that may be too wide."]}, "run_times": {"this_property": ["Our DFT code, HSE06 single point with band energies (12 atoms, 18 k-points, bands at 8 k-points, spin-polarised): 4.5 min on 16 vCPUs (Intel Xeon).", "Our DFT code, r²SCAN+rVV10 single point with independent-particle optics (12 atoms, 128 k-points, 164 bands, k·p interpolation between the k-points, spin-polarised): 5.3 min on 4 vCPUs (Intel Xeon).", "Our DFT code, r²SCAN+rVV10 single point with independent-particle optics (12 atoms, 128 k-points, 1 k-point for the optics, 62 empty bands, spin-polarised): 2.6 min on 4 vCPUs (Intel Xeon).", "Together these used 1.7 vCPU-hours."]}}